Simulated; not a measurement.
{"series": "the reactions of one N vacancy (at N133, a vacancy of N) in a stack of SiO₂ on the polar faces of GaN, by the reagent", "what_changes": "the reagent", "about": "These values are gathered from the members' own records, and the series may have further members that aren't given here. A pair of members is compared in the methods that have both. The methods disagree on it if two put it in opposite orders, each by more than any stated margin, and it's otherwise too close to tell if one is within that margin. Signs are counted likewise. A percentage is null where the mean size is within the margin. Agreement between methods doesn't show that they're right.", "quantities": [{"quantity": "the barrier from the start, in eV", "methods_and_checks": ["Plane-wave PAW DFT, with waves that fade out about a cutoff of 510 eV and end at 561, the one k-point (¼, ¼, ¼) and 0.01 eV of Gaussian smearing. A learned potential proposed each route, and r²SCAN and HSE06 each relaxed its ends and its elastic band, unless a member's note says otherwise. The other hybrids are single points on HSE06's path, and the other functionals on r²SCAN's. Each member has its own lowest route, so the partner atoms can differ, as well as what the series changes. A route has a start and an end. Each is this route's own local minimum, with the reactants or the products side by side, and their lowest form can lie well under it. Against 10 measured activation energies of H₂'s reaction with dangling bonds and of the H's loss, with zero-point terms, HSE06 was 0.35 eV off on average (16% of their size). That missed our marks, but beat predicting no change between like cases. The others' mean misses were: HISS 0.36 eV (17%), r²SCAN 0.39 eV (18%). At the Si and Ge of a channel, its barriers counted from H₂ in the gas were on average 0.33 eV too low (21%), and its energies to free an H atom 0.48 eV too high (18%). Some of the measured barriers count from H₂ dissolved in the oxide, which could move that first error by 0.1 eV (6%) either way. Those are all in Si, SiGe, SiC or SiO₂, and no other material's, passivant's or step's energy was checked."], "members": [{"member": "H that leaves", "note": "The step is H in the N vacancy → the vacancy + H on a nearby anion, in a cell of charge +2. The two paths differ in whether Ga118–H267 changes, so some of the functionals' spread may come from that.", "HSE06": 1.33, "HISS": 1.48, "r²SCAN": 1.3}, {"member": "H₂", "note": "The step is the N vacancy + H₂ → 2 H on its cations, in a cell of charge +1.", "HSE06": 1.34, "HISS": 1.48, "r²SCAN": 1.26}], "agreement": {"margin": 0.05, "all methods": {"on_each_member's_sign": {"agree": 2, "disagree": 0}, "on_each_pair's_order": {"agree": 0, "disagree": 0, "too_close_to_tell": 1}}, "HISS against HSE06": {"on_each_member's_sign": {"agree": 2, "disagree": 0}, "on_each_pair's_order": {"agree": 0, "disagree": 0, "too_close_to_tell": 1}, "mean_difference": 0.145, "mean_absolute_difference_as_percent_of_the_mean_size": 10.9, "mean_absolute_difference_in_changes_between_members_as_percent_of_their_mean_size": null}, "r²SCAN against HSE06": {"on_each_member's_sign": {"agree": 2, "disagree": 0}, "on_each_pair's_order": {"agree": 0, "disagree": 0, "too_close_to_tell": 1}, "mean_difference": -0.055, "mean_absolute_difference_as_percent_of_the_mean_size": 4.1, "mean_absolute_difference_in_changes_between_members_as_percent_of_their_mean_size": null}}}, {"quantity": "the reverse barrier, in eV", "methods_and_checks": ["Plane-wave PAW DFT, with waves that fade out about a cutoff of 510 eV and end at 561, the one k-point (¼, ¼, ¼) and 0.01 eV of Gaussian smearing. A learned potential proposed each route, and r²SCAN and HSE06 each relaxed its ends and its elastic band, unless a member's note says otherwise. The other hybrids are single points on HSE06's path, and the other functionals on r²SCAN's. Each member has its own lowest route, so the partner atoms can differ, as well as what the series changes. A route has a start and an end. Each is this route's own local minimum, with the reactants or the products side by side, and their lowest form can lie well under it. Against 10 measured activation energies of H₂'s reaction with dangling bonds and of the H's loss, with zero-point terms, HSE06 was 0.35 eV off on average (16% of their size). That missed our marks, but beat predicting no change between like cases. The others' mean misses were: HISS 0.36 eV (17%), r²SCAN 0.39 eV (18%). At the Si and Ge of a channel, its barriers counted from H₂ in the gas were on average 0.33 eV too low (21%), and its energies to free an H atom 0.48 eV too high (18%). Some of the measured barriers count from H₂ dissolved in the oxide, which could move that first error by 0.1 eV (6%) either way. Those are all in Si, SiGe, SiC or SiO₂, and no other material's, passivant's or step's energy was checked."], "members": [{"member": "H that leaves", "note": "The step is H in the N vacancy → the vacancy + H on a nearby anion, in a cell of charge +2. The two paths differ in whether Ga118–H267 changes, so some of the functionals' spread may come from that.", "HSE06": 1.84, "HISS": 1.89, "r²SCAN": 1.72}, {"member": "H₂", "note": "The step is the N vacancy + H₂ → 2 H on its cations, in a cell of charge +1.", "HSE06": 1.92, "HISS": 2.22, "r²SCAN": 1.87}], "agreement": {"margin": 0.05, "all methods": {"on_each_member's_sign": {"agree": 2, "disagree": 0}, "on_each_pair's_order": {"agree": 1, "disagree": 0}}, "HISS against HSE06": {"on_each_member's_sign": {"agree": 2, "disagree": 0}, "on_each_pair's_order": {"agree": 1, "disagree": 0}, "mean_difference": 0.175, "mean_absolute_difference_as_percent_of_the_mean_size": 9.3, "mean_absolute_difference_in_changes_between_members_as_percent_of_their_mean_size": 312.5}, "r²SCAN against HSE06": {"on_each_member's_sign": {"agree": 2, "disagree": 0}, "on_each_pair's_order": {"agree": 1, "disagree": 0}, "mean_difference": -0.085, "mean_absolute_difference_as_percent_of_the_mean_size": 4.5, "mean_absolute_difference_in_changes_between_members_as_percent_of_their_mean_size": 87.5}}}, {"quantity": "the reaction energy, in eV", "methods_and_checks": ["Plane-wave PAW DFT, with waves that fade out about a cutoff of 510 eV and end at 561, the one k-point (¼, ¼, ¼) and 0.01 eV of Gaussian smearing. A learned potential proposed each route, and r²SCAN and HSE06 each relaxed its ends and its elastic band, unless a member's note says otherwise. The other hybrids are single points on HSE06's path, and the other functionals on r²SCAN's. Each member has its own lowest route, so the partner atoms can differ, as well as what the series changes. A route has a start and an end. Each is this route's own local minimum, with the reactants or the products side by side, and their lowest form can lie well under it. Against 10 measured activation energies of H₂'s reaction with dangling bonds and of the H's loss, with zero-point terms, HSE06 was 0.35 eV off on average (16% of their size). That missed our marks, but beat predicting no change between like cases. The others' mean misses were: HISS 0.36 eV (17%), r²SCAN 0.39 eV (18%). At the Si and Ge of a channel, its barriers counted from H₂ in the gas were on average 0.33 eV too low (21%), and its energies to free an H atom 0.48 eV too high (18%). Some of the measured barriers count from H₂ dissolved in the oxide, which could move that first error by 0.1 eV (6%) either way. Those are all in Si, SiGe, SiC or SiO₂, and no other material's, passivant's or step's energy was checked."], "members": [{"member": "H that leaves", "note": "The step is H in the N vacancy → the vacancy + H on a nearby anion, in a cell of charge +2. The two paths differ in whether Ga118–H267 changes, so some of the functionals' spread may come from that.", "HSE06": -0.51, "HISS": -0.41, "r²SCAN": -0.42}, {"member": "H₂", "note": "The step is the N vacancy + H₂ → 2 H on its cations, in a cell of charge +1.", "HSE06": -0.59, "HISS": -0.74, "r²SCAN": -0.61}], "agreement": {"margin": 0.05, "all methods": {"on_each_member's_sign": {"agree": 2, "disagree": 0}, "on_each_pair's_order": {"agree": 1, "disagree": 0}}, "HISS against HSE06": {"on_each_member's_sign": {"agree": 2, "disagree": 0}, "on_each_pair's_order": {"agree": 1, "disagree": 0}, "mean_difference": -0.025, "mean_absolute_difference_as_percent_of_the_mean_size": 22.7, "mean_absolute_difference_in_changes_between_members_as_percent_of_their_mean_size": 312.5}, "r²SCAN against HSE06": {"on_each_member's_sign": {"agree": 2, "disagree": 0}, "on_each_pair's_order": {"agree": 1, "disagree": 0}, "mean_difference": 0.035, "mean_absolute_difference_as_percent_of_the_mean_size": 10.0, "mean_absolute_difference_in_changes_between_members_as_percent_of_their_mean_size": 137.5}}}]}